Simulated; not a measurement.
{"formula": "CaGa4S7", "space_group": "Pmn2_1", "property": "spin–orbit splittings at the band edges", "method": {"name": "r²SCAN with spin–orbit coupling", "program": "dft", "known_error": "In our tests on 11 semiconductors with no atom heavier than tellurium, r²SCAN's split-off energies were typically 5% under the measured ones (in Carrier and Wei, arXiv:cond-mat/0403409), while its gaps are usually too narrow, and its spin splittings have had only one test against measurement (Sakano et al., arXiv:1205.3005)."}, "notes": ["The bands, and so the gap, were made self-consistent with spin–orbit coupling, with no atom moved.", "Coordinates of k are in the reciprocal axes of the conventional cell.", "The remaining notes are on the crystal's structure and ground state.", "The gap in r²SCAN is typically 20 to 30% too narrow, by our tests."], "structure": {"cell": {"a": 15.043, "b": 6.261, "c": 6.08}, "sites": [["Ca", "2a", 0, 0.0802, 0], ["Ga", "4b", 0.1209, 0.6512, 0.2265], ["Ga", "4b", 0.2491, 0.8336, 0.7377], ["S", "2a", 0, 0.8192, 0.3668], ["S", "4b", 0.1158, 0.7246, 0.86], ["S", "4b", 0.1168, 0.303, 0.3202], ["S", "4b", 0.249, 0.8128, 0.3539]], "relaxed_in": "r²SCAN", "starting_structure": "a calculated one from the Alexandria database"}, "values": {"r²SCAN_gap_without_the_coupling_eV": 3.18, "r²SCAN_gap_with_the_coupling_eV": 3.18, "valence_top_at": "near k = (0.08, 0.5, 0)", "conduction_bottom_at": "Γ", "valence_spin_splitting_meV": 1, "valence_spin_splitting_coefficient_α_eV_Å": "under 0.05", "conduction_spin_splitting_meV": 0, "conduction_spin_splitting_coefficient_α_eV_Å": "under 0.05"}, "ground_state": {"method": "r²SCAN", "program": "dft", "energy_above_hull_meV_per_atom": 50, "magnetic_order": "none"}, "notes_on_the_results": {"notes": ["Without the coupling, neither edge is a threefold level that lies clear of the other bands, so no split-off energy is given.", "Spins at the valence edge: the band's two branches lie 1.5 meV apart. The edge lies 0.035 Å⁻¹ from the zone-boundary point k = (0, 0.5, 0), where time reversal makes them meet, and under 1 meV higher than the band there. Near that point they have no splitting that is linear in k, or one with a coefficient under 0.05 eV Å. The fit gives about 0.020, which is too small to be resolved here.", "Spins at the conduction edge: the band's two branches lie within 1 meV of each other. Near Γ they have no splitting that is linear in k, or one with a coefficient under 0.05 eV Å. The fit gives about 0.008, which is too small to be resolved here."]}, "run_times": {"this_property": ["r²SCAN+SOC single point with band energies (24 atoms, 18 k-points, with a search for the band edges over many further k-points): 2.3 min on 16 vCPUs (AMD EPYC)."]}}